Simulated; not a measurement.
{"formula": "RbInO", "space_group": "C2/m", "property": "band gap", "method": {"name": "HSE06, without phonons or spin–orbit coupling, but for the values that name the coupling", "program": "dft", "known_error": "In our tests on 31 oxides and halides of Zn, Cd, Ga, In, Ge, Sn or Sb, HSE06's gap was nearly always narrower than the measured one, by 0.55 eV on average."}, "notes": ["HSE06's band edges were sought on its k-mesh, at points where the ground state's bands lie at or near their edges, and where its own levels pointed to a narrower gap. So a place that symmetry doesn't fix is usually taken from those bands, and is only rough.", "Coordinates of k are in the reciprocal axes of the conventional cell."], "values": {"band_gap_eV": 1.11, "gap_type": "indirect", "valence_top_at": "near k = (0, 0.45, 0)", "conduction_bottom_at": "near k = (0.75, 0, 0.39)", "least_direct_gap_eV": 1.71, "least_direct_gap_at": "near k = (0, 0.47, 0)", "band_gap_with_spin_orbit_eV": 1.11}, "structure": {"cell": {"a": 13.626, "b": 3.505, "c": 6.39, "beta": 106.61}, "sites": [["Rb", "4i", 0.117, 0, 0.339], ["In", "4i", 0.3494, 0, 0.1455], ["O", "4i", 0.249, 0, 0.8063]], "relaxed_in": "r²SCAN+rVV10", "starting_structure": "a calculated one, made by putting other elements into a structure from the Materials Project or the Crystallography Open Database and relaxing it with the learned potential PET-OMat"}, "ground_state": {"method": "r²SCAN+rVV10", "program": "dft", "energy_above_hull_meV_per_atom": 19, "band_gap_eV": 0.85, "magnetic_order": "none"}, "notes_on_the_results": {"notes": ["Spin–orbit coupling doesn't change the gap in r²SCAN on this structure, and so is taken not to change HSE06's."]}, "run_times": {"this_property": ["HSE06 single point with band energies (6 atoms, 120 k-points, bands at 4 k-points): 19 s on 16 vCPUs (AMD EPYC).", "r²SCAN single point, 2 runs (6 atoms): 4 s (80 k-points) and 8 s (288 k-points) on 4 vCPUs (Intel Xeon).", "r²SCAN single point with band energies, 3 runs (6 atoms, 160 k-points): from 5 s (bands at 17 k-points) to 19 s (bands at 279 k-points) on 4 vCPUs, summing to 33 s.", "r²SCAN+SOC single point with band energies (6 atoms, 120 k-points, with a search for the band edges over many further k-points): 17 s on 16 vCPUs (Intel Xeon).", "Together these used 13 vCPU-minutes.", "Of these, the runs added for a study of the band edges with spin–orbit coupling (methods run: r²SCAN, r²SCAN+SOC) used 7.5 vCPU-minutes.", "A calculation may also rest on runs that weren't added for it."]}}